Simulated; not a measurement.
{"formula": "BaAg2F8", "space_group": "I422", "property": "refractive index and optical absorption", "method": {"name": "r²SCAN by independent particles, moved to HSE06's gap, without excitons, local fields, phonons or spin–orbit coupling", "program": "dft", "known_error": "In our tests on 54 crystals with direct gaps over 1.2 eV, it missed the refractive index measured below the gap by 3% on average, while Abbe numbers were about a quarter too high, and absorption near the edge was often only half the measured."}, "notes": ["If this gap lies between the filled and the empty d levels of Ag, excitations within that shell can absorb light far below it.", "The onsets share the error of HSE06's gap. In our one test on a compound with trivalent Cu, Ag or Au, the mixed-valent AgO, HSE06's gap was a few tenths of an eV narrower than the measured one, though it often overstates other metals' gaps between d levels.", "Coordinates of k are in the reciprocal axes of the conventional cell.", "The remaining notes are on the crystal's structure and ground state.", "In our tests on oxides and fluorides of Cu or Ag that is beyond divalent, the gap in r²SCAN was typically 45 to 65% narrower than HSE06's, which may itself be too wide."], "caution": "The crystal's structure or ground state is in some doubt; see the notes after the results.", "structure": {"cell": {"a": 5.654, "c": 12.135}, "sites": [["Ag", "4d", 0, 0.5, 0.25], ["Ba", "2a", 0, 0, 0], ["F", "16k", 0.1694, 0.3248, 0.8603]], "relaxed_in": "r²SCAN", "starting_structure": "a calculated one, made by putting other elements into a structure from the Materials Project or the Crystallography Open Database and relaxing it with the learned potential PET-OMat"}, "values": {"refractive_index_at_long_wavelengths": 1.64, "electronic_permittivity": 2.68, "refractive_index_at_589_nm": 1.67, "refractive_index_at_589_nm_by_polarisation": {"across c": 1.62, "along c": 1.78}, "birefringence_at_long_wavelengths": 0.145, "birefringence_at_589_nm": 0.162, "abbe_number": 23, "onset_of_direct_absorption_at_1_per_μm_eV": 4.02, "onset_above_band_gap_eV": 0.26, "onset_of_direct_absorption_at_10_per_μm_eV": 5.2, "direct_absorption_at_589_nm_per_μm": 0, "efficiency_of_an_ideal_solar_cell_0.5_μm_thick_by_direct_absorption_percent": 0.0}, "ground_state": {"method": "r²SCAN", "program": "dft", "energy_above_hull_meV_per_atom": 18, "magnetic_order": "none"}, "notes_on_the_results": {"notes": ["Every transition is moved up by 1.65 eV, which makes the least direct gap 3.87 eV, as in HSE06. The band gap in HSE06 is 3.76 eV, and without phonons nothing is absorbed between the two.", "The transition across r²SCAN's least direct gap, at a point near k = (0, 0, 0.83), is forbidden or nearly so: its Kane energy 2|p|²/m is under 0.01 eV. The first transition at that point whose mean Kane energy is 1 eV or more lies 2.33 eV higher.", "Some polarisation reaches 1 per μm at 3.99 eV, and at 4.14 eV all of them do, a spread of 0.14 eV. By axis, it is first reached at 4.14 eV across c and 3.99 eV along c.", "Up to 11 eV, the mean ε₂, smoothed by 0.1 eV, has peaks of 0.59 at 4.4 eV, 2.0 at 5.4 eV, 10 at 6.5 eV and 0.18 at 7.4 eV.", "In hindsight, the test on AgO probably shows no error of HSE06's.", "The remaining notes are on the crystal's structure and ground state.", "The crystal lies 18 meV per atom above another structure of this formula, one built by analogy with a form of BaAu₂F₈, in space group I-4."]}, "run_times": {"this_property": ["HSE06 single point with band energies (11 atoms, 75 k-points, bands at 6 k-points): 36 s on 16 vCPUs (AMD EPYC).", "r²SCAN single point with independent-particle optics, 2 runs (11 atoms, 75 k-points): 9 s (1 k-point for the optics, 23 empty bands) and 2.2 min (45 empty bands, k·p interpolation between the k-points) on 4 vCPUs (AMD EPYC).", "Together these used 19 vCPU-minutes."]}}